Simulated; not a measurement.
{"formula": "Sc4CNS2", "space_group": "P2/m", "property": "plasma frequency and Fermi velocity", "method": {"name": "r²SCAN", "program": "The DFT code and BoltzTraP2 26.3.1", "known_error": "In our tests on 28 metals, its plasma frequencies missed the measured ones by 13% in the median and were mostly too high, most of all in the magnets Fe and FeSn, at 1.7 and 2.6 times the measured."}, "notes": ["BoltzTraP2 interpolated the bands from 490 irreducible k-points. The sums over the Fermi surface are at 300 K, without spin–orbit coupling. The plasma frequency is Drude's, unscreened. All electrons are taken to have one mean free path λ, which isn't calculated. Correlations that make electrons heavier are left out."], "values": {"plasma_frequency_eV": 3.98, "rms_fermi_velocity_1e5_m_per_s": 6.12, "resistivity_times_mean_free_path_1e-16_ohm_m2": 19.4, "lowest_plasma_frequency_eV": 3.49, "highest_plasma_frequency_eV": 4.25, "resistivity_times_mean_free_path_along_best_axis_1e-16_ohm_m2": 17.7, "resistivity_times_mean_free_path_along_worst_axis_1e-16_ohm_m2": 23.0}, "structure": {"cell": {"a": 5.903, "b": 3.414, "c": 6.171, "beta": 108.62}, "sites": [["Sc", "2m", 0.2632, 0, 0.7945], ["Sc", "2n", 0.2355, 0.5, 0.2081], ["C", "1a", 0, 0, 0], ["N", "1e", 0.5, 0.5, 0], ["S", "1f", 0, 0.5, 0.5], ["S", "1g", 0.5, 0, 0.5]], "relaxed_in": "r²SCAN", "starting_structure": "a calculated one from the Alexandria database"}, "ground_state": {"method": "r²SCAN", "program": "dft", "energy_above_hull_meV_per_atom": 24, "magnetic_order": "none"}, "notes_on_the_results": {"notes": ["The plasma frequency is 4.25 eV along b, 4.16 along a and 3.49 normal to the ab plane, with a root mean square of 3.98. On their own k-mesh, these sums have 0.24 states per eV and atom at the Fermi level.", "The resistivity times λ is 17.7 × 10⁻¹⁶ Ω m² along b, 18.3 at 2° from a and 23.0 at 2° from the normal to the ab plane, with a harmonic mean of 19.4."]}, "run_times": {"this_property": ["r²SCAN single point with band energies, 3 runs (8 atoms, 384 k-points): from 7 s (bands at 180 k-points) to 11 s (bands at 320 k-points) on 16 vCPUs (AMD EPYC), summing to 28 s.", "BoltzTraP2, band interpolation and Boltzmann transport, 2 runs (8 atoms, 2 bands): 3 s (180 irreducible k-points) and 3 s (490 irreducible k-points) on 4 vCPUs (AMD EPYC).", "Together these used 7.9 vCPU-minutes."]}}